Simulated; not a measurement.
{"formula": "Mg2IrSi", "space_group": "P6_3/mmc", "property": "Bader charges", "method": {"name": "r²SCAN, with Bader's analysis of the density", "program": "our DFT code", "known_error": "In our tests on over 100 crystals, our DFT code's and VASP's mean charges of an element differed by 0.01 e in the median, and by about 0.3 e at most, in perchlorates, where our DFT code's match a calculation with all the electrons."}, "notes": ["A Bader charge is not an oxidation state: in a salt it's usually smaller, and in an alloy it also counts how the atoms share the space.", "Our own script averages the atoms' charges, and gives any maximum of the density on a bond between two like atoms of a non-metal or metalloid to those atoms.", "Electrons between the atoms, as in an electride, count as an atom's unless the density has a maximum there.", "The values leave out spin–orbit coupling."], "structure": {"cell": {"a": 4.167, "c": 8.835}, "sites": [["Mg", "4f", "1/3", "2/3", 0.584], ["Ir", "2c", "1/3", "2/3", 0.25], ["Si", "2b", 0, 0, 0.25]], "relaxed_in": "r²SCAN", "starting_structure": "a calculated one from the Open Quantum Materials Database"}, "values": {"mean_charges_e": {"Mg": 1.56, "Ir": -3.45, "Si": 0.32}, "mean_basin_volumes_Å3": {"Mg": 6.1, "Ir": 37.0, "Si": 17.2}}, "ground_state": {"method": "r²SCAN", "program": "our DFT code", "energy_above_hull_meV_per_atom": 0, "magnetic_order": "none"}, "run_times": {"this_property": ["Our DFT code, r²SCAN single point with Bader charges (8 atoms, 864 k-points): 14 s on 4 vCPUs (AMD EPYC)."]}}